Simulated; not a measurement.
{"formula": "ScFe2", "space_group": "P6_3/mmc", "property": "electric field gradients and quadrupole couplings", "method": {"name": "r²SCAN", "program": "dft", "known_error": "In our tests on 74 crystals, none a known magnet or with a U, 83 quadrupole couplings lay typically 10% from the measured ones, but small ones can be far off, and in four salts with nearly degenerate d orbitals Fe's Mössbauer splittings were mostly 1.6 to 3 times too large."}, "notes": ["The gradients are for atoms at rest. Vzz is the tensor's principal value of largest size. A coupling is the size of eQVzz/h, for the isotope's tabulated quadrupole moment Q (Stone, IAEA, INDC(NDS)-0833, 2021). A site's number counts its element's sites in the structure's order.", "The gradients are those of the magnetic state, whose order, uneven filling of the orbitals or slight distortion can give a site a gradient or an asymmetry that the structure's symmetry forbids. Where it makes a site's atoms differ, the largest is given. An NQR line leaves out the hyperfine field of that order, which would split it.", "The remaining notes are on the crystal's structure and ground state.", "r²SCAN puts the magnetic metals Cr, Fe and Co too low in energy beside many of their compounds, so one that has been made can seem unstable, most of all where that element is among its competing phases.", "r²SCAN can give a metal moments that are too large, or that the real one lacks, and can choose the wrong order."], "caution": "Some of these results are doubtful; see the notes after them.", "values": {"sites": {"Sc": {"Vzz_1e21_V_per_m2": -0.03}, "Fe1": {"Vzz_1e21_V_per_m2": -5.01, "asymmetry": 0.0}, "Fe2": {"Vzz_1e21_V_per_m2": -4.89, "asymmetry": 0.18}}}, "structure": {"cell": {"a": 4.989, "c": 8.134}, "sites": [["Sc", "4f", "1/3", "2/3", 0.0631], ["Fe", "2a", 0, 0, 0], ["Fe", "6h", 0.8331, 0.6662, 0.25]], "relaxed_in": "r²SCAN", "starting_structure": "a calculated one from the Materials Project"}, "ground_state": {"method": "r²SCAN", "program": "dft", "energy_above_hull_meV_per_atom": 18, "magnetic_order": "ferrimagnetic"}, "notes_on_the_results": {"notes": ["At Fe1 and Fe2, a coarser mesh of k-points may change the gradient by up to a quarter, or by 0.04 × 10²¹ V/m² where it is small.", "At Sc the asymmetry comes out as 0.00, with Vzz along c (towards a neighbouring Sc), and 45Sc's coupling and highest NQR line as 0.14 and 0.03 MHz. Only Vzz is given as a value, and it shows only that the gradient is near zero, since in a metal so small a one may be mostly the k-mesh's noise.", "The remaining notes are on the crystal's structure and ground state.", "The crystal lies 18 meV per atom above another structure of this formula, a measured one (COD 1523284) in space group Fd-3m."]}, "run_times": {"this_property": ["r²SCAN single point with electric field gradients, 2 runs (12 atoms, spin-polarised): 25 s (600 k-points) and 43 s (1,352 k-points) on 16 vCPUs (AMD EPYC)."]}}